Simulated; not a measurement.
{"series": "Selective deposition: each precursor on Si(110), with one H on each top Si atom", "what_changes": "the precursor", "about": "These values are gathered from the members' own records, and the series may have further members that aren't given here. A pair of members is compared in the methods that have both. The methods disagree on it if two put it in opposite orders, each by more than any stated margin, and it's otherwise too close to tell if one is within that margin. Signs are counted likewise. A percentage is null where the mean size is within the margin. Agreement between methods doesn't show that they're right.", "quantities": [{"quantity": "the whole molecule's adsorption energy, in eV", "methods_and_checks": ["Plane-wave PAW DFT on slabs in the DFT code. Learned potentials proposed the structures, r²SCAN+rVV10 converged them, and any other method is a single point on those. Energies have no zero-point terms. The fastest of the searched reactions is taken for each member, by transition-state theory at 250 °C and 10 Pa, so its sort can change along the series. No rate can exceed the gas's collisions with a site. A star marks what is bound to the surface, and an amorphous face is one small patch, whose sites may not be typical. A product can fall back until its by-product leaves, or until a further step uses it up, which is assumed to take a second. An H atom that splits off an arriving molecule on a metal is assumed not to return. This method's transition states missed our check against measurements: r²SCAN+rVV10 put 18 of 19, mostly of small molecules on silicon and metals, lower against the gas than experiments do, and was off by 0.38 eV on average (76% of their mean size, or 3.7 decades in a rate at 250 °C), and rev-vdW-DF2 by 0.30 eV (59%). A second check judged r²SCAN+rVV10's mean errors by pass marks that we fixed beforehand. Its measurements are mostly of small molecules, and its desorptions mostly of weakly bound ones, near 200 K. The 55 free-energy barriers to desorption from metals were 22% off, mostly too high, which passes, but is no better than guessing one value for all (rev-vdW-DF2 was 30% off, mostly too low, and misses). Without Au and Ag r²SCAN+rVV10's error is 32%, which would miss. The 31 on bare oxides and graphite were 18% off, which passes (rev-vdW-DF2 was 29% off, and misses). The 20 prefactors of desorption were 1.5 decades off, mostly too high, which only just passes, but is no better than guessing one value for all. The 16 free-energy barriers to a first reaction on metals were 26% off, mostly too low, which misses (rev-vdW-DF2 was 26% off, mostly too low, and misses). The 14 free-energy barriers to a layer's decomposition on metals were 51% off, mostly too high, which misses, and is no better than guessing one value for all (rev-vdW-DF2 was 50% off, and misses). The worst was four times too high, in a perfect layer that left its fragments no free site, and 3 more layers gave no value. The 10 chances that a precursor reacts at a collision were 4.2 decades off, too high in 8, which misses, and is no better than guessing one value for all (rev-vdW-DF2 was 4.0 decades off, too high in 8, and misses). About half of those references are our estimates from the dose that saturates a face, whereas the calculation is for its best site. The 12 chances that H₂ or CH₄ reacts at a collision with a metal were 1.6 decades off, too high in 12, which passes (rev-vdW-DF2 was 1.0 decades off, too high in 10, and passes). The 43 full layers' densities were 27% off, which misses. On metals the outcome was right for 42 of 43 molecules that react on heating, and 18 of 27 that leave whole, which misses. Another 5 of its slowest cases hadn't ended. No rate was checked for a precursor of Mo, Ru or Hf, on a native oxide, or for any precursor on a layer. These are calculated steps on ideal slabs, and no forecast of whether or where a film grows, even where the methods agree. A rule that we built on such steps called 22 of 50 published cases of selective deposition rightly (44%), where always saying “no selectivity” gets 25."], "members": [{"member": "AsH₃ [arsine]", "r²SCAN+rVV10": -0.15, "rev-vdW-DF2": -0.15, "optB88-vdW": -0.21, "HSE06-D3(BJ)": -0.23, "ωB97M-V": -0.19}, {"member": "BCl₃ [boron trichloride]", "r²SCAN+rVV10": -0.28, "rev-vdW-DF2": -0.28, "optB88-vdW": -0.39, "HSE06-D3(BJ)": -0.36, "ωB97M-V": -0.34}, {"member": "B₂H₆ [diborane]", "r²SCAN+rVV10": -0.18, "rev-vdW-DF2": -0.2, "optB88-vdW": -0.26, "HSE06-D3(BJ)": -0.23, "ωB97M-V": -0.23}, {"member": "GeCl₄ [germanium tetrachloride]", "r²SCAN+rVV10": -0.31, "rev-vdW-DF2": -0.31, "optB88-vdW": -0.44, "HSE06-D3(BJ)": -0.43, "ωB97M-V": -0.38}, {"member": "GeH₄ [germane]", "r²SCAN+rVV10": -0.15, "rev-vdW-DF2": -0.15, "optB88-vdW": -0.21, "HSE06-D3(BJ)": -0.22, "ωB97M-V": -0.2}, {"member": "Ge₂H₆ [digermane]", "r²SCAN+rVV10": -0.24, "rev-vdW-DF2": -0.25, "optB88-vdW": -0.35, "HSE06-D3(BJ)": -0.37, "ωB97M-V": -0.32}, {"member": "Hf(MeCp)₂Me(OMe) [methoxo(methyl)bis(methylcyclopentadienyl)hafnium]", "r²SCAN+rVV10": -0.57, "rev-vdW-DF2": -0.57, "optB88-vdW": -0.81, "HSE06-D3(BJ)": -0.72, "ωB97M-V": -0.71}, {"member": "Hf(NEtMe)₄ [tetrakis(ethylmethylamido)hafnium]", "note": "The bound molecule comes within 2.7 Å of its periodic image, so its energy includes that contact.", "r²SCAN+rVV10": -0.72, "rev-vdW-DF2": -0.73, "optB88-vdW": -1.04, "HSE06-D3(BJ)": -0.89, "ωB97M-V": -0.86}, {"member": "HfCl₄ [hafnium tetrachloride]", "r²SCAN+rVV10": -0.37, "rev-vdW-DF2": -0.36, "optB88-vdW": -0.5, "HSE06-D3(BJ)": -0.53, "ωB97M-V": -0.46}, {"member": "HfCp(NMe₂)₃ [(cyclopentadienyl)tris(dimethylamido)hafnium]", "r²SCAN+rVV10": -0.6, "rev-vdW-DF2": -0.59, "optB88-vdW": -0.83, "HSE06-D3(BJ)": -0.73, "ωB97M-V": -0.74}, {"member": "Mo(CO)₆ [hexacarbonylmolybdenum]", "note": "D3's coefficients for Mo switch near these structures, by a step of about 0.09 eV for each such atom, so HSE06-D3(BJ)'s values are less sure.", "r²SCAN+rVV10": -0.33, "rev-vdW-DF2": -0.3, "optB88-vdW": -0.45, "HSE06-D3(BJ)": -0.42, "ωB97M-V": -0.39}, {"member": "MoCl₅ [molybdenum pentachloride]", "r²SCAN+rVV10": -0.49, "rev-vdW-DF2": -0.48, "optB88-vdW": -0.64, "HSE06-D3(BJ)": -0.62}, {"member": "MoOCl₄ [tetrachlorooxomolybdenum]", "note": "In r²SCAN+rVV10 both the bound molecule and the face have gained spin, so an electron has probably moved between them, and the binding includes that. D3's coefficients for Mo switch near these structures, by a step of about 0.09 eV for each such atom, so HSE06-D3(BJ)'s values are less sure.", "r²SCAN+rVV10": -0.63, "rev-vdW-DF2": -0.62, "optB88-vdW": -0.78, "HSE06-D3(BJ)": -0.72}, {"member": "MoO₂Cl₂ [dichlorodioxomolybdenum]", "r²SCAN+rVV10": -0.35, "rev-vdW-DF2": -0.32, "optB88-vdW": -0.45, "HSE06-D3(BJ)": -0.51}, {"member": "PCl₃ [phosphorus trichloride]", "r²SCAN+rVV10": -0.3, "rev-vdW-DF2": -0.3, "optB88-vdW": -0.4, "HSE06-D3(BJ)": -0.42, "ωB97M-V": -0.36}, {"member": "PH₂(tBu) [(tert-butyl)phosphine]", "r²SCAN+rVV10": -0.29, "rev-vdW-DF2": -0.31, "optB88-vdW": -0.42, "HSE06-D3(BJ)": -0.39, "ωB97M-V": -0.37}, {"member": "PH₃ [phosphine]", "r²SCAN+rVV10": -0.14, "rev-vdW-DF2": -0.16, "optB88-vdW": -0.21, "HSE06-D3(BJ)": -0.21, "ωB97M-V": -0.18}, {"member": "Ru(dmbd)(CO)₃ [tricarbonyl(2,3-dimethylbutadiene)ruthenium]", "note": "D3's coefficients for Ru switch near these structures, by a step of about 0.08 eV for each such atom, so HSE06-D3(BJ)'s values are less sure.", "r²SCAN+rVV10": -0.46, "rev-vdW-DF2": -0.44, "optB88-vdW": -0.63, "HSE06-D3(BJ)": -0.54, "ωB97M-V": -0.55}, {"member": "Ru(tmm)(CO)₃ [tricarbonyl(trimethylenemethane)ruthenium]", "r²SCAN+rVV10": -0.37, "rev-vdW-DF2": -0.35, "optB88-vdW": -0.5, "HSE06-D3(BJ)": -0.45, "ωB97M-V": -0.44}, {"member": "RuCp₂ [bis(cyclopentadienyl)ruthenium]", "r²SCAN+rVV10": -0.42, "rev-vdW-DF2": -0.41, "optB88-vdW": -0.55, "HSE06-D3(BJ)": -0.53, "ωB97M-V": -0.51}, {"member": "RuO₄ [ruthenium tetroxide]", "note": "In r²SCAN+rVV10 the bound molecule closes the slab's gap, so part of an electron has probably moved between them, and the binding may depend more than usual on the cell and the functional. The search for poses also met a reacted state (RuO₄ → RuO₃(H)* + O*, with what it took from the face in brackets) at about -5.8 eV in r²SCAN+rVV10, below the bound molecule and every product on the surface that is given. No path to it is given, so the molecule may be held more firmly than these values and rates suggest.", "r²SCAN+rVV10": -0.35, "rev-vdW-DF2": -0.31, "optB88-vdW": -0.41, "HSE06-D3(BJ)": -0.36}, {"member": "SiCl₄ [silicon tetrachloride]", "r²SCAN+rVV10": -0.3, "rev-vdW-DF2": -0.3, "optB88-vdW": -0.42, "HSE06-D3(BJ)": -0.42, "ωB97M-V": -0.37}, {"member": "SiHCl₃ [trichlorosilane]", "r²SCAN+rVV10": -0.29, "rev-vdW-DF2": -0.29, "optB88-vdW": -0.41, "HSE06-D3(BJ)": -0.4, "ωB97M-V": -0.36}, {"member": "SiH₃Cl [chlorosilane]", "r²SCAN+rVV10": -0.21, "rev-vdW-DF2": -0.22, "optB88-vdW": -0.29, "HSE06-D3(BJ)": -0.29, "ωB97M-V": -0.27}, {"member": "SiH₃Me [methylsilane]", "r²SCAN+rVV10": -0.2, "rev-vdW-DF2": -0.21, "optB88-vdW": -0.29, "HSE06-D3(BJ)": -0.28, "ωB97M-V": -0.25}, {"member": "SiH₄ [silane]", "r²SCAN+rVV10": -0.15, "rev-vdW-DF2": -0.16, "optB88-vdW": -0.21, "HSE06-D3(BJ)": -0.21, "ωB97M-V": -0.19}, {"member": "Si₂H₆ [disilane]", "r²SCAN+rVV10": -0.22, "rev-vdW-DF2": -0.25, "optB88-vdW": -0.34, "HSE06-D3(BJ)": -0.34, "ωB97M-V": -0.3}, {"member": "Si₃H₈ [trisilane]", "r²SCAN+rVV10": -0.33, "rev-vdW-DF2": -0.36, "optB88-vdW": -0.49, "HSE06-D3(BJ)": -0.5, "ωB97M-V": -0.44}, {"member": "SnCl₄ [tin tetrachloride]", "r²SCAN+rVV10": -0.35, "rev-vdW-DF2": -0.34, "optB88-vdW": -0.48, "HSE06-D3(BJ)": -0.49, "ωB97M-V": -0.43}], "agreement": {"margin": 0.03, "all methods": {"on_each_member's_sign": {"agree": 29, "disagree": 0}, "on_each_pair's_order": {"agree": 313, "disagree": 6, "too_close_to_tell": 87}}, "rev-vdW-DF2 against r²SCAN+rVV10": {"on_each_member's_sign": {"agree": 29, "disagree": 0}, "on_each_pair's_order": {"agree": 328, "disagree": 0, "too_close_to_tell": 78}, "mean_difference": 0.00103, "mean_absolute_difference_as_percent_of_the_mean_size": 3.8, "mean_absolute_difference_in_changes_between_members_as_percent_of_their_mean_size": 11.5}, "optB88-vdW against r²SCAN+rVV10": {"on_each_member's_sign": {"agree": 29, "disagree": 0}, "on_each_pair's_order": {"agree": 336, "disagree": 0, "too_close_to_tell": 70}, "mean_difference": -0.126, "mean_absolute_difference_as_percent_of_the_mean_size": 37.5, "mean_absolute_difference_in_changes_between_members_as_percent_of_their_mean_size": 35.4}, "HSE06-D3(BJ) against r²SCAN+rVV10": {"on_each_member's_sign": {"agree": 29, "disagree": 0}, "on_each_pair's_order": {"agree": 321, "disagree": 5, "too_close_to_tell": 80}, "mean_difference": -0.106, "mean_absolute_difference_as_percent_of_the_mean_size": 31.4, "mean_absolute_difference_in_changes_between_members_as_percent_of_their_mean_size": 26.0}, "ωB97M-V against r²SCAN+rVV10": {"on_each_member's_sign": {"agree": 25, "disagree": 0}, "on_each_pair's_order": {"agree": 251, "disagree": 0, "too_close_to_tell": 49}, "mean_difference": -0.0764, "mean_absolute_difference_as_percent_of_the_mean_size": 24.1, "mean_absolute_difference_in_changes_between_members_as_percent_of_their_mean_size": 20.2}}}, {"quantity": "the energy of the fastest reaction's top, from the reactants, in eV", "methods_and_checks": ["Plane-wave PAW DFT on slabs in the DFT code. Learned potentials proposed the structures, r²SCAN+rVV10 converged them, and any other method is a single point on those. Energies have no zero-point terms. The fastest of the searched reactions is taken for each member, by transition-state theory at 250 °C and 10 Pa, so its sort can change along the series. No rate can exceed the gas's collisions with a site. A star marks what is bound to the surface, and an amorphous face is one small patch, whose sites may not be typical. A product can fall back until its by-product leaves, or until a further step uses it up, which is assumed to take a second. An H atom that splits off an arriving molecule on a metal is assumed not to return. This method's transition states missed our check against measurements: r²SCAN+rVV10 put 18 of 19, mostly of small molecules on silicon and metals, lower against the gas than experiments do, and was off by 0.38 eV on average (76% of their mean size, or 3.7 decades in a rate at 250 °C), and rev-vdW-DF2 by 0.30 eV (59%). A second check judged r²SCAN+rVV10's mean errors by pass marks that we fixed beforehand. Its measurements are mostly of small molecules, and its desorptions mostly of weakly bound ones, near 200 K. The 55 free-energy barriers to desorption from metals were 22% off, mostly too high, which passes, but is no better than guessing one value for all (rev-vdW-DF2 was 30% off, mostly too low, and misses). Without Au and Ag r²SCAN+rVV10's error is 32%, which would miss. The 31 on bare oxides and graphite were 18% off, which passes (rev-vdW-DF2 was 29% off, and misses). The 20 prefactors of desorption were 1.5 decades off, mostly too high, which only just passes, but is no better than guessing one value for all. The 16 free-energy barriers to a first reaction on metals were 26% off, mostly too low, which misses (rev-vdW-DF2 was 26% off, mostly too low, and misses). The 14 free-energy barriers to a layer's decomposition on metals were 51% off, mostly too high, which misses, and is no better than guessing one value for all (rev-vdW-DF2 was 50% off, and misses). The worst was four times too high, in a perfect layer that left its fragments no free site, and 3 more layers gave no value. The 10 chances that a precursor reacts at a collision were 4.2 decades off, too high in 8, which misses, and is no better than guessing one value for all (rev-vdW-DF2 was 4.0 decades off, too high in 8, and misses). About half of those references are our estimates from the dose that saturates a face, whereas the calculation is for its best site. The 12 chances that H₂ or CH₄ reacts at a collision with a metal were 1.6 decades off, too high in 12, which passes (rev-vdW-DF2 was 1.0 decades off, too high in 10, and passes). The 43 full layers' densities were 27% off, which misses. On metals the outcome was right for 42 of 43 molecules that react on heating, and 18 of 27 that leave whole, which misses. Another 5 of its slowest cases hadn't ended. No rate was checked for a precursor of Mo, Ru or Hf, on a native oxide, or for any precursor on a layer. These are calculated steps on ideal slabs, and no forecast of whether or where a film grows, even where the methods agree. A rule that we built on such steps called 22 of 50 published cases of selective deposition rightly (44%), where always saying “no selectivity” gets 25."], "members": [{"member": "AsH₃ [arsine]", "note": "Si–H* + AsH₃ → Si–AsH₂* + H₂.", "r²SCAN+rVV10": 1.92, "rev-vdW-DF2": 1.77, "optB88-vdW": 1.78, "HSE06-D3(BJ)": 1.86, "ωB97M-V": 2.27}, {"member": "BCl₃ [boron trichloride]", "note": "Si–H* + BCl₃ → Si–Cl* + BHCl₂.", "r²SCAN+rVV10": 0.74, "rev-vdW-DF2": 0.64, "optB88-vdW": 0.57, "HSE06-D3(BJ)": 0.61, "ωB97M-V": 0.75}, {"member": "B₂H₆ [diborane]", "note": "Si–H* + B₂H₆ → Si–B₂H₅* + H₂. Another proposed path, which might be lower, came to nothing in DFT.", "r²SCAN+rVV10": 1.53, "rev-vdW-DF2": 1.49, "optB88-vdW": 1.55, "HSE06-D3(BJ)": 1.47, "ωB97M-V": 1.86}, {"member": "GeCl₄ [germanium tetrachloride]", "note": "Si–H* + GeCl₄ → Si–Cl* + GeHCl₃.", "r²SCAN+rVV10": 1.44, "rev-vdW-DF2": 1.3, "optB88-vdW": 1.2, "HSE06-D3(BJ)": 1.32, "ωB97M-V": 1.62}, {"member": "GeH₄ [germane]", "note": "Si–H* + GeH₄ → Si–GeH₃* + H₂. Its path stops while the new Ge–Si bond is still long, and the product that is given is the finished one. No barrier between the two was searched for, so the rate is an upper limit.", "r²SCAN+rVV10": 2.27, "rev-vdW-DF2": 2.05, "optB88-vdW": 2.04, "HSE06-D3(BJ)": 2.21, "ωB97M-V": 2.66}, {"member": "Ge₂H₆ [digermane]", "note": "Ge₂H₆ → GeH₂(GeH₃)* + H*, opening one of the face's Si–Si bonds. A stretch of its way has no located saddle, and a higher one may lie there.", "r²SCAN+rVV10": 2.13, "rev-vdW-DF2": 1.99, "optB88-vdW": 1.96, "HSE06-D3(BJ)": 1.92, "ωB97M-V": 2.38}, {"member": "Hf(MeCp)₂Me(OMe) [methoxo(methyl)bis(methylcyclopentadienyl)hafnium]", "note": "Si–H* + Hf(MeCp)₂Me(OMe) → Si–Hf(MeCp)₂(OMe)* + CH₄.", "r²SCAN+rVV10": 0.92, "rev-vdW-DF2": 0.86, "optB88-vdW": 0.71, "HSE06-D3(BJ)": 0.71}, {"member": "Hf(NEtMe)₄ [tetrakis(ethylmethylamido)hafnium]", "note": "Si–H* + Hf(NEtMe)₄ → Si–Hf(NEtMe)₃* + HNEtMe. Its saddle is that of one stage of the reaction, and wasn't joined to the reactants and the product, so a higher one may lie on the way. The bound molecule comes within 2.7 Å of its periodic image, so its energy includes that contact.", "r²SCAN+rVV10": 0.0, "rev-vdW-DF2": -0.01, "optB88-vdW": -0.26, "HSE06-D3(BJ)": -0.19, "ωB97M-V": 0.09}, {"member": "HfCl₄ [hafnium tetrachloride]", "note": "Si–H* + HfCl₄ → Si–Cl* + HfHCl₃. In r²SCAN+rVV10 its products lie 0.20 eV above that top, which can matter more to its rate.", "r²SCAN+rVV10": 1.01, "rev-vdW-DF2": 0.97, "optB88-vdW": 0.87, "HSE06-D3(BJ)": 0.77, "ωB97M-V": 1.04}, {"member": "HfCp(NMe₂)₃ [(cyclopentadienyl)tris(dimethylamido)hafnium]", "note": "Si–H* + HfCp(NMe₂)₃ → Si–Hf(C₅H₅)(NMe₂)₂* + HNMe₂. Its saddle is that of one stage of the reaction, and wasn't joined to the reactants and the product, so a higher one may lie on the way.", "r²SCAN+rVV10": 0.05, "rev-vdW-DF2": 0.06, "optB88-vdW": -0.11, "HSE06-D3(BJ)": -0.09, "ωB97M-V": 0.13}, {"member": "Mo(CO)₆ [hexacarbonylmolybdenum]", "note": "Mo(CO)₆ → Mo(CO)₅* + CO. D3's coefficients for Mo switch near these structures, by a step of about 0.09 eV for each such atom, so HSE06-D3(BJ)'s values are less sure.", "r²SCAN+rVV10": 1.18, "rev-vdW-DF2": 1.2, "optB88-vdW": 0.99, "HSE06-D3(BJ)": 1.0, "ωB97M-V": 1.01}, {"member": "MoCl₅ [molybdenum pentachloride]", "note": "Si–H* + MoCl₅ → Si–MoCl₄* + HCl. The total spin changes on its way, and that crossing wasn't calculated. Another reaction is quicker, but mostly turns back (MoCl₅ → MoCl₅*, with new covalent bonds).", "r²SCAN+rVV10": 0.54, "rev-vdW-DF2": 0.79, "optB88-vdW": 0.63, "HSE06-D3(BJ)": 0.0}, {"member": "MoOCl₄ [tetrachlorooxomolybdenum]", "note": "Si–H* + MoOCl₄ → Si–MoOCl₃* + HCl. Another proposed path, which might be lower, came to nothing in DFT. The total spin changes on its way, and that crossing wasn't calculated. Another reaction is quicker, but mostly turns back (Si–H* + MoOCl₄ → Si–(MoOCl₄·H)*). In r²SCAN+rVV10 both the bound molecule and the face have gained spin, so an electron has probably moved between them, and the binding includes that. D3's coefficients for Mo switch near these structures, by a step of about 0.09 eV for each such atom, so HSE06-D3(BJ)'s values are less sure.", "r²SCAN+rVV10": 0.7, "rev-vdW-DF2": 0.86, "optB88-vdW": 0.72, "HSE06-D3(BJ)": 0.15}, {"member": "MoO₂Cl₂ [dichlorodioxomolybdenum]", "note": "Si–H* + MoO₂Cl₂ → Si–(MoO₂Cl₂·H)*.", "r²SCAN+rVV10": 0.47, "rev-vdW-DF2": 0.48, "optB88-vdW": 0.37, "HSE06-D3(BJ)": 0.3}, {"member": "PCl₃ [phosphorus trichloride]", "note": "Si–H* + PCl₃ → Si–Cl* + PHCl₂.", "r²SCAN+rVV10": 1.61, "rev-vdW-DF2": 1.48, "optB88-vdW": 1.44, "HSE06-D3(BJ)": 1.46, "ωB97M-V": 1.84}, {"member": "PH₂(tBu) [(tert-butyl)phosphine]", "note": "PH₂(tBu) → PH(tBu)* + H*, opening one of the face's Si–Si bonds.", "r²SCAN+rVV10": 1.29, "rev-vdW-DF2": 1.22, "optB88-vdW": 1.16, "HSE06-D3(BJ)": 1.1, "ωB97M-V": 1.5}, {"member": "PH₃ [phosphine]", "note": "PH₃ → PH₂* + H*, opening one of the face's Si–Si bonds.", "r²SCAN+rVV10": 1.74, "rev-vdW-DF2": 1.66, "optB88-vdW": 1.66, "HSE06-D3(BJ)": 1.59, "ωB97M-V": 1.92}, {"member": "Ru(dmbd)(CO)₃ [tricarbonyl(2,3-dimethylbutadiene)ruthenium]", "note": "Ru(dmbd)(CO)₃ → Ru(dmbd)(CO)₂* + CO. Another reaction is quicker, but mostly turns back (Si–H* + Ru(dmbd)(CO)₃ → Si–Ru(CO)₃(dmbd·H)*). D3's coefficients for Ru switch near these structures, by a step of about 0.08 eV for each such atom, so HSE06-D3(BJ)'s values are less sure.", "r²SCAN+rVV10": 1.18, "rev-vdW-DF2": 1.17, "optB88-vdW": 0.9, "HSE06-D3(BJ)": 1.05, "ωB97M-V": 0.96}, {"member": "Ru(tmm)(CO)₃ [tricarbonyl(trimethylenemethane)ruthenium]", "note": "Si–H* + Ru(tmm)(CO)₃ → Si–Ru(CO)₃(tmm·H)*. Its top is no saddle, but a structure on the way that stands in for one, so it's rough.", "r²SCAN+rVV10": 1.29, "rev-vdW-DF2": 1.25, "optB88-vdW": 1.15, "HSE06-D3(BJ)": 1.22, "ωB97M-V": 1.65}, {"member": "RuCp₂ [bis(cyclopentadienyl)ruthenium]", "note": "Si–H* + RuCp₂ → Si–Ru(C₅H₅)* + CpH.", "r²SCAN+rVV10": 1.95, "rev-vdW-DF2": 1.87, "optB88-vdW": 1.68, "HSE06-D3(BJ)": 1.99}, {"member": "RuO₄ [ruthenium tetroxide]", "note": "Si–H* + RuO₄ → Si–(RuO₄·H)*. Another proposed path, which might be lower, came to nothing in DFT. In r²SCAN+rVV10 the bound molecule closes the slab's gap, so part of an electron has probably moved between them, and the binding may depend more than usual on the cell and the functional. The search for poses also met a reacted state (RuO₄ → RuO₃(H)* + O*, with what it took from the face in brackets) at about -5.8 eV in r²SCAN+rVV10, below the bound molecule and every product on the surface that is given. No path to it is given, so the molecule may be held more firmly than these values and rates suggest.", "r²SCAN+rVV10": -0.18, "rev-vdW-DF2": -0.2, "optB88-vdW": -0.28, "HSE06-D3(BJ)": -0.22}, {"member": "SiCl₄ [silicon tetrachloride]", "note": "Si–H* + SiCl₄ → Si–Cl* + SiHCl₃.", "r²SCAN+rVV10": 1.66, "rev-vdW-DF2": 1.52, "optB88-vdW": 1.45, "HSE06-D3(BJ)": 1.47, "ωB97M-V": 1.76}, {"member": "SiHCl₃ [trichlorosilane]", "note": "Si–H* + SiHCl₃ → Si–Cl* + SiH₂Cl₂.", "r²SCAN+rVV10": 1.62, "rev-vdW-DF2": 1.49, "optB88-vdW": 1.43, "HSE06-D3(BJ)": 1.47, "ωB97M-V": 1.75}, {"member": "SiH₃Cl [chlorosilane]", "note": "Si–H* + SiH₃Cl → Si–Cl* + SiH₄.", "r²SCAN+rVV10": 1.67, "rev-vdW-DF2": 1.53, "optB88-vdW": 1.5, "HSE06-D3(BJ)": 1.55, "ωB97M-V": 1.77}, {"member": "SiH₃Me [methylsilane]", "note": "Si–H* + SiH₃Me → Si–SiH₂Me* + H₂. Another proposed path, which might be lower, came to nothing in DFT.", "r²SCAN+rVV10": 2.26, "rev-vdW-DF2": 2.19, "optB88-vdW": 2.23, "HSE06-D3(BJ)": 2.17, "ωB97M-V": 2.58}, {"member": "SiH₄ [silane]", "note": "Si–H* + SiH₄ → Si–SiH₃* + H₂. Another proposed path, which might be lower, came to nothing in DFT.", "r²SCAN+rVV10": 2.41, "rev-vdW-DF2": 2.35, "optB88-vdW": 2.4, "HSE06-D3(BJ)": 2.33, "ωB97M-V": 2.75}, {"member": "Si₂H₆ [disilane]", "note": "Si–H* + Si₂H₆ → Si–SiH₃* + SiH₄.", "r²SCAN+rVV10": 2.12, "rev-vdW-DF2": 2.07, "optB88-vdW": 2.1, "HSE06-D3(BJ)": 1.97, "ωB97M-V": 2.39}, {"member": "Si₃H₈ [trisilane]", "note": "Si–H* + Si₃H₈ → Si–SiH₃* + SiH₃(SiH₃).", "r²SCAN+rVV10": 2.02, "rev-vdW-DF2": 1.97, "optB88-vdW": 1.99, "HSE06-D3(BJ)": 1.87, "ωB97M-V": 2.35}, {"member": "SnCl₄ [tin tetrachloride]", "note": "Si–H* + SnCl₄ → Si–Cl* + SnHCl₃.", "r²SCAN+rVV10": 1.04, "rev-vdW-DF2": 0.92, "optB88-vdW": 0.8, "HSE06-D3(BJ)": 0.91}], "agreement": {"margin": 0.03, "all methods": {"on_each_member's_sign": {"agree": 26, "disagree": 2, "too_close_to_tell": 1}, "on_each_pair's_order": {"agree": 373, "disagree": 18, "too_close_to_tell": 15}}, "rev-vdW-DF2 against r²SCAN+rVV10": {"on_each_member's_sign": {"agree": 28, "disagree": 0, "too_close_to_tell": 1}, "on_each_pair's_order": {"agree": 388, "disagree": 2, "too_close_to_tell": 16}, "mean_difference": -0.0566, "mean_absolute_difference_as_percent_of_the_mean_size": 6.5, "mean_absolute_difference_in_changes_between_members_as_percent_of_their_mean_size": 11.8}, "optB88-vdW against r²SCAN+rVV10": {"on_each_member's_sign": {"agree": 27, "disagree": 1, "too_close_to_tell": 1}, "on_each_pair's_order": {"agree": 384, "disagree": 7, "too_close_to_tell": 15}, "mean_difference": -0.136, "mean_absolute_difference_as_percent_of_the_mean_size": 10.8, "mean_absolute_difference_in_changes_between_members_as_percent_of_their_mean_size": 13.5}, "HSE06-D3(BJ) against r²SCAN+rVV10": {"on_each_member's_sign": {"agree": 26, "disagree": 1, "too_close_to_tell": 2}, "on_each_pair's_order": {"agree": 386, "disagree": 4, "too_close_to_tell": 16}, "mean_difference": -0.159, "mean_absolute_difference_as_percent_of_the_mean_size": 12.0, "mean_absolute_difference_in_changes_between_members_as_percent_of_their_mean_size": 14.1}, "ωB97M-V against r²SCAN+rVV10": {"on_each_member's_sign": {"agree": 21, "disagree": 0, "too_close_to_tell": 1}, "on_each_pair's_order": {"agree": 213, "disagree": 6, "too_close_to_tell": 12}, "mean_difference": 0.177, "mean_absolute_difference_as_percent_of_the_mean_size": 14.1, "mean_absolute_difference_in_changes_between_members_as_percent_of_their_mean_size": 25.8}}}, {"quantity": "the fastest reaction's barrier from the bound molecule, in eV", "methods_and_checks": ["Plane-wave PAW DFT on slabs in the DFT code. Learned potentials proposed the structures, r²SCAN+rVV10 converged them, and any other method is a single point on those. Energies have no zero-point terms. The fastest of the searched reactions is taken for each member, by transition-state theory at 250 °C and 10 Pa, so its sort can change along the series. No rate can exceed the gas's collisions with a site. A star marks what is bound to the surface, and an amorphous face is one small patch, whose sites may not be typical. A product can fall back until its by-product leaves, or until a further step uses it up, which is assumed to take a second. An H atom that splits off an arriving molecule on a metal is assumed not to return. This method's transition states missed our check against measurements: r²SCAN+rVV10 put 18 of 19, mostly of small molecules on silicon and metals, lower against the gas than experiments do, and was off by 0.38 eV on average (76% of their mean size, or 3.7 decades in a rate at 250 °C), and rev-vdW-DF2 by 0.30 eV (59%). A second check judged r²SCAN+rVV10's mean errors by pass marks that we fixed beforehand. Its measurements are mostly of small molecules, and its desorptions mostly of weakly bound ones, near 200 K. The 55 free-energy barriers to desorption from metals were 22% off, mostly too high, which passes, but is no better than guessing one value for all (rev-vdW-DF2 was 30% off, mostly too low, and misses). Without Au and Ag r²SCAN+rVV10's error is 32%, which would miss. The 31 on bare oxides and graphite were 18% off, which passes (rev-vdW-DF2 was 29% off, and misses). The 20 prefactors of desorption were 1.5 decades off, mostly too high, which only just passes, but is no better than guessing one value for all. The 16 free-energy barriers to a first reaction on metals were 26% off, mostly too low, which misses (rev-vdW-DF2 was 26% off, mostly too low, and misses). The 14 free-energy barriers to a layer's decomposition on metals were 51% off, mostly too high, which misses, and is no better than guessing one value for all (rev-vdW-DF2 was 50% off, and misses). The worst was four times too high, in a perfect layer that left its fragments no free site, and 3 more layers gave no value. The 10 chances that a precursor reacts at a collision were 4.2 decades off, too high in 8, which misses, and is no better than guessing one value for all (rev-vdW-DF2 was 4.0 decades off, too high in 8, and misses). About half of those references are our estimates from the dose that saturates a face, whereas the calculation is for its best site. The 12 chances that H₂ or CH₄ reacts at a collision with a metal were 1.6 decades off, too high in 12, which passes (rev-vdW-DF2 was 1.0 decades off, too high in 10, and passes). The 43 full layers' densities were 27% off, which misses. On metals the outcome was right for 42 of 43 molecules that react on heating, and 18 of 27 that leave whole, which misses. Another 5 of its slowest cases hadn't ended. No rate was checked for a precursor of Mo, Ru or Hf, on a native oxide, or for any precursor on a layer. These are calculated steps on ideal slabs, and no forecast of whether or where a film grows, even where the methods agree. A rule that we built on such steps called 22 of 50 published cases of selective deposition rightly (44%), where always saying “no selectivity” gets 25."], "members": [{"member": "AsH₃ [arsine]", "note": "Si–H* + AsH₃ → Si–AsH₂* + H₂.", "r²SCAN+rVV10": 2.07, "rev-vdW-DF2": 1.93, "optB88-vdW": 1.99, "HSE06-D3(BJ)": 2.09, "ωB97M-V": 2.46}, {"member": "BCl₃ [boron trichloride]", "note": "Si–H* + BCl₃ → Si–Cl* + BHCl₂.", "r²SCAN+rVV10": 1.01, "rev-vdW-DF2": 0.92, "optB88-vdW": 0.96, "HSE06-D3(BJ)": 0.97, "ωB97M-V": 1.09}, {"member": "B₂H₆ [diborane]", "note": "Si–H* + B₂H₆ → Si–B₂H₅* + H₂. Another proposed path, which might be lower, came to nothing in DFT.", "r²SCAN+rVV10": 1.71, "rev-vdW-DF2": 1.68, "optB88-vdW": 1.82, "HSE06-D3(BJ)": 1.7, "ωB97M-V": 2.09}, {"member": "GeCl₄ [germanium tetrachloride]", "note": "Si–H* + GeCl₄ → Si–Cl* + GeHCl₃.", "r²SCAN+rVV10": 1.75, "rev-vdW-DF2": 1.61, "optB88-vdW": 1.64, "HSE06-D3(BJ)": 1.75, "ωB97M-V": 2.0}, {"member": "GeH₄ [germane]", "note": "Si–H* + GeH₄ → Si–GeH₃* + H₂. Its path stops while the new Ge–Si bond is still long, and the product that is given is the finished one. No barrier between the two was searched for, so the rate is an upper limit.", "r²SCAN+rVV10": 2.42, "rev-vdW-DF2": 2.2, "optB88-vdW": 2.26, "HSE06-D3(BJ)": 2.42, "ωB97M-V": 2.85}, {"member": "Ge₂H₆ [digermane]", "note": "Ge₂H₆ → GeH₂(GeH₃)* + H*, opening one of the face's Si–Si bonds. A stretch of its way has no located saddle, and a higher one may lie there.", "r²SCAN+rVV10": 2.37, "rev-vdW-DF2": 2.24, "optB88-vdW": 2.32, "HSE06-D3(BJ)": 2.29, "ωB97M-V": 2.7}, {"member": "Hf(MeCp)₂Me(OMe) [methoxo(methyl)bis(methylcyclopentadienyl)hafnium]", "note": "Si–H* + Hf(MeCp)₂Me(OMe) → Si–Hf(MeCp)₂(OMe)* + CH₄.", "r²SCAN+rVV10": 1.49, "rev-vdW-DF2": 1.43, "optB88-vdW": 1.53, "HSE06-D3(BJ)": 1.43}, {"member": "Hf(NEtMe)₄ [tetrakis(ethylmethylamido)hafnium]", "note": "Si–H* + Hf(NEtMe)₄ → Si–Hf(NEtMe)₃* + HNEtMe. Its saddle is that of one stage of the reaction, and wasn't joined to the reactants and the product, so a higher one may lie on the way. The bound molecule comes within 2.7 Å of its periodic image, so its energy includes that contact.", "r²SCAN+rVV10": 0.72, "rev-vdW-DF2": 0.72, "optB88-vdW": 0.78, "HSE06-D3(BJ)": 0.7, "ωB97M-V": 0.95}, {"member": "HfCl₄ [hafnium tetrachloride]", "note": "Si–H* + HfCl₄ → Si–Cl* + HfHCl₃. In r²SCAN+rVV10 its products lie 0.20 eV above that top, which can matter more to its rate.", "r²SCAN+rVV10": 1.38, "rev-vdW-DF2": 1.33, "optB88-vdW": 1.36, "HSE06-D3(BJ)": 1.3, "ωB97M-V": 1.5}, {"member": "HfCp(NMe₂)₃ [(cyclopentadienyl)tris(dimethylamido)hafnium]", "note": "Si–H* + HfCp(NMe₂)₃ → Si–Hf(C₅H₅)(NMe₂)₂* + HNMe₂. Its saddle is that of one stage of the reaction, and wasn't joined to the reactants and the product, so a higher one may lie on the way.", "r²SCAN+rVV10": 0.66, "rev-vdW-DF2": 0.65, "optB88-vdW": 0.71, "HSE06-D3(BJ)": 0.64, "ωB97M-V": 0.88}, {"member": "Mo(CO)₆ [hexacarbonylmolybdenum]", "note": "Mo(CO)₆ → Mo(CO)₅* + CO. D3's coefficients for Mo switch near these structures, by a step of about 0.09 eV for each such atom, so HSE06-D3(BJ)'s values are less sure.", "r²SCAN+rVV10": 1.51, "rev-vdW-DF2": 1.5, "optB88-vdW": 1.44, "HSE06-D3(BJ)": 1.43, "ωB97M-V": 1.4}, {"member": "MoCl₅ [molybdenum pentachloride]", "note": "Si–H* + MoCl₅ → Si–MoCl₄* + HCl. The total spin changes on its way, and that crossing wasn't calculated. Another reaction is quicker, but mostly turns back (MoCl₅ → MoCl₅*, with new covalent bonds).", "r²SCAN+rVV10": 1.03, "rev-vdW-DF2": 1.26, "optB88-vdW": 1.27, "HSE06-D3(BJ)": 0.62}, {"member": "MoOCl₄ [tetrachlorooxomolybdenum]", "note": "Si–H* + MoOCl₄ → Si–MoOCl₃* + HCl. Another proposed path, which might be lower, came to nothing in DFT. The total spin changes on its way, and that crossing wasn't calculated. Another reaction is quicker, but mostly turns back (Si–H* + MoOCl₄ → Si–(MoOCl₄·H)*). In r²SCAN+rVV10 both the bound molecule and the face have gained spin, so an electron has probably moved between them, and the binding includes that. D3's coefficients for Mo switch near these structures, by a step of about 0.09 eV for each such atom, so HSE06-D3(BJ)'s values are less sure.", "r²SCAN+rVV10": 1.32, "rev-vdW-DF2": 1.48, "optB88-vdW": 1.5, "HSE06-D3(BJ)": 0.87}, {"member": "MoO₂Cl₂ [dichlorodioxomolybdenum]", "note": "Si–H* + MoO₂Cl₂ → Si–(MoO₂Cl₂·H)*.", "r²SCAN+rVV10": 0.82, "rev-vdW-DF2": 0.8, "optB88-vdW": 0.82, "HSE06-D3(BJ)": 0.8}, {"member": "PCl₃ [phosphorus trichloride]", "note": "Si–H* + PCl₃ → Si–Cl* + PHCl₂.", "r²SCAN+rVV10": 1.91, "rev-vdW-DF2": 1.78, "optB88-vdW": 1.84, "HSE06-D3(BJ)": 1.88, "ωB97M-V": 2.2}, {"member": "PH₂(tBu) [(tert-butyl)phosphine]", "note": "PH₂(tBu) → PH(tBu)* + H*, opening one of the face's Si–Si bonds.", "r²SCAN+rVV10": 1.58, "rev-vdW-DF2": 1.53, "optB88-vdW": 1.58, "HSE06-D3(BJ)": 1.49, "ωB97M-V": 1.88}, {"member": "PH₃ [phosphine]", "note": "PH₃ → PH₂* + H*, opening one of the face's Si–Si bonds.", "r²SCAN+rVV10": 1.89, "rev-vdW-DF2": 1.81, "optB88-vdW": 1.87, "HSE06-D3(BJ)": 1.8, "ωB97M-V": 2.1}, {"member": "Ru(dmbd)(CO)₃ [tricarbonyl(2,3-dimethylbutadiene)ruthenium]", "note": "Ru(dmbd)(CO)₃ → Ru(dmbd)(CO)₂* + CO. Another reaction is quicker, but mostly turns back (Si–H* + Ru(dmbd)(CO)₃ → Si–Ru(CO)₃(dmbd·H)*). D3's coefficients for Ru switch near these structures, by a step of about 0.08 eV for each such atom, so HSE06-D3(BJ)'s values are less sure.", "r²SCAN+rVV10": 1.64, "rev-vdW-DF2": 1.61, "optB88-vdW": 1.53, "HSE06-D3(BJ)": 1.6, "ωB97M-V": 1.51}, {"member": "Ru(tmm)(CO)₃ [tricarbonyl(trimethylenemethane)ruthenium]", "note": "Si–H* + Ru(tmm)(CO)₃ → Si–Ru(CO)₃(tmm·H)*. Its top is no saddle, but a structure on the way that stands in for one, so it's rough.", "r²SCAN+rVV10": 1.67, "rev-vdW-DF2": 1.61, "optB88-vdW": 1.66, "HSE06-D3(BJ)": 1.66, "ωB97M-V": 2.09}, {"member": "RuCp₂ [bis(cyclopentadienyl)ruthenium]", "note": "Si–H* + RuCp₂ → Si–Ru(C₅H₅)* + CpH.", "r²SCAN+rVV10": 2.37, "rev-vdW-DF2": 2.28, "optB88-vdW": 2.23, "HSE06-D3(BJ)": 2.52}, {"member": "RuO₄ [ruthenium tetroxide]", "note": "Si–H* + RuO₄ → Si–(RuO₄·H)*. Another proposed path, which might be lower, came to nothing in DFT. In r²SCAN+rVV10 the bound molecule closes the slab's gap, so part of an electron has probably moved between them, and the binding may depend more than usual on the cell and the functional. The search for poses also met a reacted state (RuO₄ → RuO₃(H)* + O*, with what it took from the face in brackets) at about -5.8 eV in r²SCAN+rVV10, below the bound molecule and every product on the surface that is given. No path to it is given, so the molecule may be held more firmly than these values and rates suggest.", "r²SCAN+rVV10": 0.17, "rev-vdW-DF2": 0.11, "optB88-vdW": 0.13, "HSE06-D3(BJ)": 0.14}, {"member": "SiCl₄ [silicon tetrachloride]", "note": "Si–H* + SiCl₄ → Si–Cl* + SiHCl₃.", "r²SCAN+rVV10": 1.95, "rev-vdW-DF2": 1.82, "optB88-vdW": 1.87, "HSE06-D3(BJ)": 1.89, "ωB97M-V": 2.12}, {"member": "SiHCl₃ [trichlorosilane]", "note": "Si–H* + SiHCl₃ → Si–Cl* + SiH₂Cl₂.", "r²SCAN+rVV10": 1.91, "rev-vdW-DF2": 1.78, "optB88-vdW": 1.84, "HSE06-D3(BJ)": 1.87, "ωB97M-V": 2.1}, {"member": "SiH₃Cl [chlorosilane]", "note": "Si–H* + SiH₃Cl → Si–Cl* + SiH₄.", "r²SCAN+rVV10": 1.88, "rev-vdW-DF2": 1.75, "optB88-vdW": 1.79, "HSE06-D3(BJ)": 1.84, "ωB97M-V": 2.04}, {"member": "SiH₃Me [methylsilane]", "note": "Si–H* + SiH₃Me → Si–SiH₂Me* + H₂. Another proposed path, which might be lower, came to nothing in DFT.", "r²SCAN+rVV10": 2.46, "rev-vdW-DF2": 2.4, "optB88-vdW": 2.51, "HSE06-D3(BJ)": 2.45, "ωB97M-V": 2.83}, {"member": "SiH₄ [silane]", "note": "Si–H* + SiH₄ → Si–SiH₃* + H₂. Another proposed path, which might be lower, came to nothing in DFT.", "r²SCAN+rVV10": 2.56, "rev-vdW-DF2": 2.51, "optB88-vdW": 2.61, "HSE06-D3(BJ)": 2.55, "ωB97M-V": 2.94}, {"member": "Si₂H₆ [disilane]", "note": "Si–H* + Si₂H₆ → Si–SiH₃* + SiH₄.", "r²SCAN+rVV10": 2.34, "rev-vdW-DF2": 2.32, "optB88-vdW": 2.44, "HSE06-D3(BJ)": 2.31, "ωB97M-V": 2.69}, {"member": "Si₃H₈ [trisilane]", "note": "Si–H* + Si₃H₈ → Si–SiH₃* + SiH₃(SiH₃).", "r²SCAN+rVV10": 2.35, "rev-vdW-DF2": 2.33, "optB88-vdW": 2.48, "HSE06-D3(BJ)": 2.37, "ωB97M-V": 2.79}, {"member": "SnCl₄ [tin tetrachloride]", "note": "Si–H* + SnCl₄ → Si–Cl* + SnHCl₃.", "r²SCAN+rVV10": 1.39, "rev-vdW-DF2": 1.26, "optB88-vdW": 1.28, "HSE06-D3(BJ)": 1.4}], "agreement": {"margin": 0.03, "all methods": {"on_each_member's_sign": {"agree": 29, "disagree": 0}, "on_each_pair's_order": {"agree": 349, "disagree": 26, "too_close_to_tell": 31}}, "rev-vdW-DF2 against r²SCAN+rVV10": {"on_each_member's_sign": {"agree": 29, "disagree": 0}, "on_each_pair's_order": {"agree": 376, "disagree": 8, "too_close_to_tell": 22}, "mean_difference": -0.0579, "mean_absolute_difference_as_percent_of_the_mean_size": 5.1, "mean_absolute_difference_in_changes_between_members_as_percent_of_their_mean_size": 12.9}, "optB88-vdW against r²SCAN+rVV10": {"on_each_member's_sign": {"agree": 29, "disagree": 0}, "on_each_pair's_order": {"agree": 369, "disagree": 8, "too_close_to_tell": 29}, "mean_difference": -0.00931, "mean_absolute_difference_as_percent_of_the_mean_size": 4.7, "mean_absolute_difference_in_changes_between_members_as_percent_of_their_mean_size": 15.8}, "HSE06-D3(BJ) against r²SCAN+rVV10": {"on_each_member's_sign": {"agree": 29, "disagree": 0}, "on_each_pair's_order": {"agree": 378, "disagree": 5, "too_close_to_tell": 23}, "mean_difference": -0.0534, "mean_absolute_difference_as_percent_of_the_mean_size": 4.0, "mean_absolute_difference_in_changes_between_members_as_percent_of_their_mean_size": 13.8}, "ωB97M-V against r²SCAN+rVV10": {"on_each_member's_sign": {"agree": 22, "disagree": 0}, "on_each_pair's_order": {"agree": 203, "disagree": 7, "too_close_to_tell": 21}, "mean_difference": 0.249, "mean_absolute_difference_as_percent_of_the_mean_size": 15.0, "mean_absolute_difference_in_changes_between_members_as_percent_of_their_mean_size": 29.4}}}, {"quantity": "the fastest reaction's effective free-energy barrier G at 250 °C and 10 Pa, in eV, such that its rate for a site is (kT/h) exp(−G/kT)", "methods_and_checks": ["Plane-wave PAW DFT on slabs in the DFT code. Learned potentials proposed the structures, r²SCAN+rVV10 converged them, and any other method is a single point on those. Energies have no zero-point terms. The fastest of the searched reactions is taken for each member, by transition-state theory at 250 °C and 10 Pa, so its sort can change along the series. No rate can exceed the gas's collisions with a site. A star marks what is bound to the surface, and an amorphous face is one small patch, whose sites may not be typical. A product can fall back until its by-product leaves, or until a further step uses it up, which is assumed to take a second. An H atom that splits off an arriving molecule on a metal is assumed not to return. This method's transition states missed our check against measurements: r²SCAN+rVV10 put 18 of 19, mostly of small molecules on silicon and metals, lower against the gas than experiments do, and was off by 0.38 eV on average (76% of their mean size, or 3.7 decades in a rate at 250 °C), and rev-vdW-DF2 by 0.30 eV (59%). A second check judged r²SCAN+rVV10's mean errors by pass marks that we fixed beforehand. Its measurements are mostly of small molecules, and its desorptions mostly of weakly bound ones, near 200 K. The 55 free-energy barriers to desorption from metals were 22% off, mostly too high, which passes, but is no better than guessing one value for all (rev-vdW-DF2 was 30% off, mostly too low, and misses). Without Au and Ag r²SCAN+rVV10's error is 32%, which would miss. The 31 on bare oxides and graphite were 18% off, which passes (rev-vdW-DF2 was 29% off, and misses). The 20 prefactors of desorption were 1.5 decades off, mostly too high, which only just passes, but is no better than guessing one value for all. The 16 free-energy barriers to a first reaction on metals were 26% off, mostly too low, which misses (rev-vdW-DF2 was 26% off, mostly too low, and misses). The 14 free-energy barriers to a layer's decomposition on metals were 51% off, mostly too high, which misses, and is no better than guessing one value for all (rev-vdW-DF2 was 50% off, and misses). The worst was four times too high, in a perfect layer that left its fragments no free site, and 3 more layers gave no value. The 10 chances that a precursor reacts at a collision were 4.2 decades off, too high in 8, which misses, and is no better than guessing one value for all (rev-vdW-DF2 was 4.0 decades off, too high in 8, and misses). About half of those references are our estimates from the dose that saturates a face, whereas the calculation is for its best site. The 12 chances that H₂ or CH₄ reacts at a collision with a metal were 1.6 decades off, too high in 12, which passes (rev-vdW-DF2 was 1.0 decades off, too high in 10, and passes). The 43 full layers' densities were 27% off, which misses. On metals the outcome was right for 42 of 43 molecules that react on heating, and 18 of 27 that leave whole, which misses. Another 5 of its slowest cases hadn't ended. No rate was checked for a precursor of Mo, Ru or Hf, on a native oxide, or for any precursor on a layer. These are calculated steps on ideal slabs, and no forecast of whether or where a film grows, even where the methods agree. A rule that we built on such steps called 22 of 50 published cases of selective deposition rightly (44%), where always saying “no selectivity” gets 25."], "members": [{"member": "AsH₃ [arsine]", "note": "Si–H* + AsH₃ → Si–AsH₂* + H₂. In r²SCAN+rVV10 that rate is 10^-16.7 s⁻¹.", "r²SCAN+rVV10": 3.08, "rev-vdW-DF2": 2.94, "optB88-vdW": 2.95, "HSE06-D3(BJ)": 3.02, "ωB97M-V": 3.44}, {"member": "BCl₃ [boron trichloride]", "note": "Si–H* + BCl₃ → Si–Cl* + BHCl₂. In r²SCAN+rVV10 that rate is 10^-7.7 s⁻¹.", "r²SCAN+rVV10": 2.15, "rev-vdW-DF2": 2.05, "optB88-vdW": 1.99, "HSE06-D3(BJ)": 2.03, "ωB97M-V": 2.17}, {"member": "B₂H₆ [diborane]", "note": "Si–H* + B₂H₆ → Si–B₂H₅* + H₂. Another proposed path, which might be lower, came to nothing in DFT. In r²SCAN+rVV10 that rate is 10^-12.9 s⁻¹.", "r²SCAN+rVV10": 2.69, "rev-vdW-DF2": 2.65, "optB88-vdW": 2.71, "HSE06-D3(BJ)": 2.63, "ωB97M-V": 3.02}, {"member": "GeCl₄ [germanium tetrachloride]", "note": "Si–H* + GeCl₄ → Si–Cl* + GeHCl₃. In r²SCAN+rVV10 that rate is 10^-14.2 s⁻¹.", "r²SCAN+rVV10": 2.83, "rev-vdW-DF2": 2.69, "optB88-vdW": 2.6, "HSE06-D3(BJ)": 2.71, "ωB97M-V": 3.01}, {"member": "GeH₄ [germane]", "note": "Si–H* + GeH₄ → Si–GeH₃* + H₂. Its path stops while the new Ge–Si bond is still long, and the product that is given is the finished one. No barrier between the two was searched for, so the rate is an upper limit. In r²SCAN+rVV10 that rate is 10^-19.4 s⁻¹.", "r²SCAN+rVV10": 3.37, "rev-vdW-DF2": 3.15, "optB88-vdW": 3.14, "HSE06-D3(BJ)": 3.31, "ωB97M-V": 3.76}, {"member": "Ge₂H₆ [digermane]", "note": "Ge₂H₆ → GeH₂(GeH₃)* + H*, opening one of the face's Si–Si bonds. A stretch of its way has no located saddle, and a higher one may lie there. In r²SCAN+rVV10 that rate is 10^-20.3 s⁻¹.", "r²SCAN+rVV10": 3.46, "rev-vdW-DF2": 3.35, "optB88-vdW": 3.3, "HSE06-D3(BJ)": 3.25, "ωB97M-V": 3.7}, {"member": "Hf(MeCp)₂Me(OMe) [methoxo(methyl)bis(methylcyclopentadienyl)hafnium]", "note": "Si–H* + Hf(MeCp)₂Me(OMe) → Si–Hf(MeCp)₂(OMe)* + CH₄. In r²SCAN+rVV10 that rate is 10^-11.9 s⁻¹.", "r²SCAN+rVV10": 2.59, "rev-vdW-DF2": 2.53, "optB88-vdW": 2.38, "HSE06-D3(BJ)": 2.38}, {"member": "Hf(NEtMe)₄ [tetrakis(ethylmethylamido)hafnium]", "note": "Si–H* + Hf(NEtMe)₄ → Si–Hf(NEtMe)₃* + HNEtMe. Its saddle is that of one stage of the reaction, and wasn't joined to the reactants and the product, so a higher one may lie on the way. In r²SCAN+rVV10 that rate is 10^-3.6 s⁻¹. The bound molecule comes within 2.7 Å of its periodic image, so its energy includes that contact.", "r²SCAN+rVV10": 1.72, "rev-vdW-DF2": 1.71, "optB88-vdW": 1.46, "HSE06-D3(BJ)": 1.53, "ωB97M-V": 1.8}, {"member": "HfCl₄ [hafnium tetrachloride]", "note": "Si–H* + HfCl₄ → Si–Cl* + HfHCl₃. In r²SCAN+rVV10 its products lie 0.20 eV above that top, which can matter more to its rate. In r²SCAN+rVV10 that rate is 10^-10.8 s⁻¹.", "r²SCAN+rVV10": 2.47, "rev-vdW-DF2": 2.44, "optB88-vdW": 2.34, "HSE06-D3(BJ)": 2.24, "ωB97M-V": 2.51}, {"member": "HfCp(NMe₂)₃ [(cyclopentadienyl)tris(dimethylamido)hafnium]", "note": "Si–H* + HfCp(NMe₂)₃ → Si–Hf(C₅H₅)(NMe₂)₂* + HNMe₂. Its saddle is that of one stage of the reaction, and wasn't joined to the reactants and the product, so a higher one may lie on the way. In r²SCAN+rVV10 that rate is 10^-4.1 s⁻¹.", "r²SCAN+rVV10": 1.78, "rev-vdW-DF2": 1.78, "optB88-vdW": 1.61, "HSE06-D3(BJ)": 1.63, "ωB97M-V": 1.86}, {"member": "Mo(CO)₆ [hexacarbonylmolybdenum]", "note": "Mo(CO)₆ → Mo(CO)₅* + CO. In r²SCAN+rVV10 that rate is 10^-11.4 s⁻¹. D3's coefficients for Mo switch near these structures, by a step of about 0.09 eV for each such atom, so HSE06-D3(BJ)'s values are less sure.", "r²SCAN+rVV10": 2.54, "rev-vdW-DF2": 2.56, "optB88-vdW": 2.35, "HSE06-D3(BJ)": 2.36, "ωB97M-V": 2.37}, {"member": "MoCl₅ [molybdenum pentachloride]", "note": "Si–H* + MoCl₅ → Si–MoCl₄* + HCl. The total spin changes on its way, and that crossing wasn't calculated. Another reaction is quicker, but mostly turns back (MoCl₅ → MoCl₅*, with new covalent bonds). In r²SCAN+rVV10 that rate is 10^-4.3 s⁻¹.", "r²SCAN+rVV10": 1.8, "rev-vdW-DF2": 2.01, "optB88-vdW": 1.86, "HSE06-D3(BJ)": 1.37}, {"member": "MoOCl₄ [tetrachlorooxomolybdenum]", "note": "Si–H* + MoOCl₄ → Si–MoOCl₃* + HCl. Another proposed path, which might be lower, came to nothing in DFT. The total spin changes on its way, and that crossing wasn't calculated. Another reaction is quicker, but mostly turns back (Si–H* + MoOCl₄ → Si–(MoOCl₄·H)*). In r²SCAN+rVV10 that rate is 10^-5.4 s⁻¹. In r²SCAN+rVV10 both the bound molecule and the face have gained spin, so an electron has probably moved between them, and the binding includes that. D3's coefficients for Mo switch near these structures, by a step of about 0.09 eV for each such atom, so HSE06-D3(BJ)'s values are less sure.", "r²SCAN+rVV10": 1.92, "rev-vdW-DF2": 2.08, "optB88-vdW": 1.93, "HSE06-D3(BJ)": 1.51}, {"member": "MoO₂Cl₂ [dichlorodioxomolybdenum]", "note": "Si–H* + MoO₂Cl₂ → Si–(MoO₂Cl₂·H)*. No value is given, since a reaction is crossed far faster than any lasts, so that the rate would rest on what happens next."}, {"member": "PCl₃ [phosphorus trichloride]", "note": "Si–H* + PCl₃ → Si–Cl* + PHCl₂. In r²SCAN+rVV10 that rate is 10^-15.8 s⁻¹.", "r²SCAN+rVV10": 2.99, "rev-vdW-DF2": 2.86, "optB88-vdW": 2.82, "HSE06-D3(BJ)": 2.84, "ωB97M-V": 3.22}, {"member": "PH₂(tBu) [(tert-butyl)phosphine]", "note": "PH₂(tBu) → PH(tBu)* + H*, opening one of the face's Si–Si bonds. No value is given, since a reaction is crossed far faster than any lasts, so that the rate would rest on what happens next."}, {"member": "PH₃ [phosphine]", "note": "PH₃ → PH₂* + H*, opening one of the face's Si–Si bonds. In r²SCAN+rVV10 that rate is 10^-15.3 s⁻¹.", "r²SCAN+rVV10": 2.95, "rev-vdW-DF2": 2.87, "optB88-vdW": 2.86, "HSE06-D3(BJ)": 2.81, "ωB97M-V": 3.12}, {"member": "Ru(dmbd)(CO)₃ [tricarbonyl(2,3-dimethylbutadiene)ruthenium]", "note": "Ru(dmbd)(CO)₃ → Ru(dmbd)(CO)₂* + CO. Another reaction is quicker, but mostly turns back (Si–H* + Ru(dmbd)(CO)₃ → Si–Ru(CO)₃(dmbd·H)*). In r²SCAN+rVV10 that rate is 10^-12.3 s⁻¹. D3's coefficients for Ru switch near these structures, by a step of about 0.08 eV for each such atom, so HSE06-D3(BJ)'s values are less sure.", "r²SCAN+rVV10": 2.64, "rev-vdW-DF2": 2.62, "optB88-vdW": 2.35, "HSE06-D3(BJ)": 2.51, "ωB97M-V": 2.42}, {"member": "Ru(tmm)(CO)₃ [tricarbonyl(trimethylenemethane)ruthenium]", "note": "Si–H* + Ru(tmm)(CO)₃ → Si–Ru(CO)₃(tmm·H)*. Its top is no saddle, but a structure on the way that stands in for one, so it's rough. In r²SCAN+rVV10 that rate is 10^-12.1 s⁻¹.", "r²SCAN+rVV10": 2.61, "rev-vdW-DF2": 2.57, "optB88-vdW": 2.47, "HSE06-D3(BJ)": 2.54, "ωB97M-V": 2.97}, {"member": "RuCp₂ [bis(cyclopentadienyl)ruthenium]", "note": "Si–H* + RuCp₂ → Si–Ru(C₅H₅)* + CpH. In r²SCAN+rVV10 that rate is 10^-18.0 s⁻¹.", "r²SCAN+rVV10": 3.22, "rev-vdW-DF2": 3.15, "optB88-vdW": 2.96, "HSE06-D3(BJ)": 3.27}, {"member": "RuO₄ [ruthenium tetroxide]", "note": "Si–H* + RuO₄ → Si–(RuO₄·H)*. Another proposed path, which might be lower, came to nothing in DFT. In r²SCAN+rVV10 that rate is 10^2.2 s⁻¹. In r²SCAN+rVV10 the bound molecule closes the slab's gap, so part of an electron has probably moved between them, and the binding may depend more than usual on the cell and the functional. The search for poses also met a reacted state (RuO₄ → RuO₃(H)* + O*, with what it took from the face in brackets) at about -5.8 eV in r²SCAN+rVV10, below the bound molecule and every product on the surface that is given. No path to it is given, so the molecule may be held more firmly than these values and rates suggest.", "r²SCAN+rVV10": 1.12, "rev-vdW-DF2": 1.09, "optB88-vdW": 1.03, "HSE06-D3(BJ)": 1.08}, {"member": "SiCl₄ [silicon tetrachloride]", "note": "Si–H* + SiCl₄ → Si–Cl* + SiHCl₃. In r²SCAN+rVV10 that rate is 10^-16.4 s⁻¹.", "r²SCAN+rVV10": 3.06, "rev-vdW-DF2": 2.92, "optB88-vdW": 2.85, "HSE06-D3(BJ)": 2.87, "ωB97M-V": 3.16}, {"member": "SiHCl₃ [trichlorosilane]", "note": "Si–H* + SiHCl₃ → Si–Cl* + SiH₂Cl₂. In r²SCAN+rVV10 that rate is 10^-16.3 s⁻¹.", "r²SCAN+rVV10": 3.04, "rev-vdW-DF2": 2.91, "optB88-vdW": 2.85, "HSE06-D3(BJ)": 2.89, "ωB97M-V": 3.17}, {"member": "SiH₃Cl [chlorosilane]", "note": "Si–H* + SiH₃Cl → Si–Cl* + SiH₄. In r²SCAN+rVV10 that rate is 10^-15.7 s⁻¹.", "r²SCAN+rVV10": 2.99, "rev-vdW-DF2": 2.85, "optB88-vdW": 2.82, "HSE06-D3(BJ)": 2.87, "ωB97M-V": 3.09}, {"member": "SiH₃Me [methylsilane]", "note": "Si–H* + SiH₃Me → Si–SiH₂Me* + H₂. Another proposed path, which might be lower, came to nothing in DFT. In r²SCAN+rVV10 that rate is 10^-20.3 s⁻¹.", "r²SCAN+rVV10": 3.46, "rev-vdW-DF2": 3.39, "optB88-vdW": 3.43, "HSE06-D3(BJ)": 3.37, "ωB97M-V": 3.78}, {"member": "SiH₄ [silane]", "note": "Si–H* + SiH₄ → Si–SiH₃* + H₂. Another proposed path, which might be lower, came to nothing in DFT. In r²SCAN+rVV10 that rate is 10^-20.8 s⁻¹.", "r²SCAN+rVV10": 3.51, "rev-vdW-DF2": 3.45, "optB88-vdW": 3.49, "HSE06-D3(BJ)": 3.43, "ωB97M-V": 3.84}, {"member": "Si₂H₆ [disilane]", "note": "Si–H* + Si₂H₆ → Si–SiH₃* + SiH₄. In r²SCAN+rVV10 that rate is 10^-19.9 s⁻¹.", "r²SCAN+rVV10": 3.42, "rev-vdW-DF2": 3.37, "optB88-vdW": 3.41, "HSE06-D3(BJ)": 3.27, "ωB97M-V": 3.7}, {"member": "Si₃H₈ [trisilane]", "note": "Si–H* + Si₃H₈ → Si–SiH₃* + SiH₃(SiH₃). In r²SCAN+rVV10 that rate is 10^-20.2 s⁻¹.", "r²SCAN+rVV10": 3.45, "rev-vdW-DF2": 3.4, "optB88-vdW": 3.42, "HSE06-D3(BJ)": 3.3, "ωB97M-V": 3.78}, {"member": "SnCl₄ [tin tetrachloride]", "note": "Si–H* + SnCl₄ → Si–Cl* + SnHCl₃. In r²SCAN+rVV10 that rate is 10^-10.3 s⁻¹.", "r²SCAN+rVV10": 2.42, "rev-vdW-DF2": 2.3, "optB88-vdW": 2.19, "HSE06-D3(BJ)": 2.29}], "agreement": {"margin": 0.05, "all methods": {"on_each_member's_sign": {"agree": 27, "disagree": 0}, "on_each_pair's_order": {"agree": 301, "disagree": 9, "too_close_to_tell": 41}}, "rev-vdW-DF2 against r²SCAN+rVV10": {"on_each_member's_sign": {"agree": 27, "disagree": 0}, "on_each_pair's_order": {"agree": 319, "disagree": 0, "too_close_to_tell": 32}, "mean_difference": -0.0589, "mean_absolute_difference_as_percent_of_the_mean_size": 3.2, "mean_absolute_difference_in_changes_between_members_as_percent_of_their_mean_size": 13.0}, "optB88-vdW against r²SCAN+rVV10": {"on_each_member's_sign": {"agree": 27, "disagree": 0}, "on_each_pair's_order": {"agree": 317, "disagree": 1, "too_close_to_tell": 33}, "mean_difference": -0.137, "mean_absolute_difference_as_percent_of_the_mean_size": 5.3, "mean_absolute_difference_in_changes_between_members_as_percent_of_their_mean_size": 15.5}, "HSE06-D3(BJ) against r²SCAN+rVV10": {"on_each_member's_sign": {"agree": 27, "disagree": 0}, "on_each_pair's_order": {"agree": 316, "disagree": 3, "too_close_to_tell": 32}, "mean_difference": -0.147, "mean_absolute_difference_as_percent_of_the_mean_size": 5.6, "mean_absolute_difference_in_changes_between_members_as_percent_of_their_mean_size": 14.4}, "ωB97M-V against r²SCAN+rVV10": {"on_each_member's_sign": {"agree": 21, "disagree": 0}, "on_each_pair's_order": {"agree": 179, "disagree": 4, "too_close_to_tell": 27}, "mean_difference": 0.175, "mean_absolute_difference_as_percent_of_the_mean_size": 7.4, "mean_absolute_difference_in_changes_between_members_as_percent_of_their_mean_size": 32.0}}}]}